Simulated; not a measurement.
{"formula": "Rb4Ge(P2Se6)2", "space_group": "Pca2_1", "property": "an insulator's band gap by Slater's half-occupation idea, a semilocal stand-in for GW", "method": {"name": "the DFT-1/2 method, starting from the crystal as relaxed in r²SCAN+rVV10", "program": "VASP 6.6.1; Quantum ESPRESSO 7.5 for the free atoms' tabulated potentials", "run_in": "PBEsol-1/2", "in_general": "Ferreira, Marques and Teles's method (2008) adds to PBEsol the change in an atom's potential on losing half an electron, cut off to give the widest gap. It is self-consistent, without spin–orbit coupling. Against Tran and Blaha's measured gaps (2017), ours average 0.3 eV too wide for 32 semiconductors (at worst 1.0), and too narrow for five wide-gap oxides (0.5), seven wide-gap halides (1.0), and copper(I) oxide and halides (0.9). Quantum ESPRESSO's atomic code gives that change in the potential, and VASP the levels. Our own scripts trim the change, add it to the PAW data, choose the shells and radii, and find the band edges.", "caveats": ["Its base functional and its rule for d shells were kept here partly because the alternatives overshot measured gaps further, and this crystal may have been among those compared."]}, "caution": "Some of these results are doubtful; see the notes after them.", "values": {"band_gap_in_PBEsol-1/2_in_eV": 1.71, "excess_of_the_least_direct_gap_over_the_band_gap_in_PBEsol-1/2_in_eV": 0}, "structure": {"cell": {"a": 14.108, "b": 7.304, "c": 24.288}, "sites": [["Rb", "4a", 0.0272, 0.2055, 0], ["Rb", "4a", 0.1218, 0.3158, 0.4004], ["Rb", "4a", 0.1632, 0.6947, 0.1292], ["Rb", "4a", 0.1789, 0.6843, 0.7735], ["Ge", "4a", 0.0829, 0.1524, 0.6938], ["P", "4a", 0.0486, 0.7529, 0.3063], ["P", "4a", 0.0981, 0.1924, 0.8422], ["P", "4a", 0.1094, 0.3597, 0.5617], ["P", "4a", 0.2139, 0.1284, 0.5757], ["Se", "4a", 0.0153, 0.7312, 0.0193], ["Se", "4a", 0.0547, 0.9685, 0.237], ["Se", "4a", 0.0598, 0.4866, 0.2687], ["Se", "4a", 0.0701, 0.4455, 0.6505], ["Se", "4a", 0.0951, 0.9327, 0.8819], ["Se", "4a", 0.1164, 0.9285, 0.6259], ["Se", "4a", 0.1347, 0.4289, 0.8898], ["Se", "4a", 0.1489, 0.8207, 0.3684], ["Se", "4a", 0.1721, 0.2138, 0.1284], ["Se", "4a", 0.1872, 0.5803, 0.5251], ["Se", "4a", 0.1975, 0.1891, 0.7648], ["Se", "4a", 0.246, 0.0159, 0.4974]], "relaxed_in": "r²SCAN+rVV10", "starting_structure": "a measured one from the Crystallography Open Database"}, "notes_on_the_results": {"notes": ["Band gap in PBEsol-1/2, by VASP, on the structure that r²SCAN+rVV10 gave: 1.71 eV, direct, at Γ.", "In plain PBEsol, the valence top's projection on the atoms' orbitals is 94% Se p. Half an electron was taken from Se 4p.", "The radius was scanned on a coarser k-mesh, where plain PBEsol gives a gap of 1.40 eV. With Se 4p's potential cut off at 1.66, 1.94 and 2.27 Å, the gap is 1.61, 1.70 and 1.67 eV, so 2.01 Å was taken, at the peak of a curve through those.", "With the correction, the projection is 93% Se p at the valence top, and 57% Se p and 32% Ge s at the conduction bottom. Both edges have much Se p in them. The correction lowers all of a shell's orbitals alike, so the method is unreliable for such a gap.", "Band gap in r²SCAN+rVV10 itself, by our DFT code in the ground state: 1.68 eV, direct, at a point near k = (0, 0.25, 0). Here k is in the reciprocal axes of the conventional cell."], "on_the_method": {"caveats": ["With the correction, the projection is 93% Se p at the valence top, and 57% Se p and 32% Ge s at the conduction bottom. Both edges have much Se p in them. The correction lowers all of a shell's orbitals alike, so the method is unreliable for such a gap."]}}, "run_times": {"this_calculation": ["VASP, PBEsol-1/2 ground state and band-edge search, with the coarser runs that choose the correction (84 atoms, 6 k-points): 3.1 h on 60 vCPUs (AMD EPYC)."]}}